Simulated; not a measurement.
{"formula": "CoRhP", "space_group": "F-43m", "property": "relaxed structure and formation energy", "method": {"name": "r²SCAN", "program": "dft", "known_error": "On compounds other than oxides and halides in our tests, it missed measured formation enthalpies by 0.06 eV per atom and volumes by 1.6% on average. Its competing phases and elements may have used any of our builds. Put on one zero, their energies agreed within 0.13 meV per atom in nine of ten, but about one magnetic run in fifty ended in another state."}, "notes": ["A learned potential took the relaxation's first steps, and DFT finished it. No distortion of lower symmetry was looked for, except any that an order of spins or orbitals brings, so the crystal may be unstable against one.", "The hull is built from a list of measured and predicted phases of these elements, in the same method. Most of those were relaxed by a learned potential and then loosely by DFT, which in a few left the potential's cell as it was.", "In our tests the cohesive energies of 22 transition metals missed by 0.4 eV per atom on average, and a compound carries its elements' errors in proportion.", "The states at the Fermi level are averaged over about 0.1 eV.", "r²SCAN puts the magnetic metals Cr, Fe and Co too low in energy beside many of their compounds, so one that has been made can seem unstable, most of all where that element is among its competing phases. In our tests, the formation energies of CoSb, Co₂P, Zr₂Co, HfCo₂, FeGe, FeSi and Cr₃Si lay about 0.1 to 0.2 eV per atom above measured ones, but those of Pt's alloys with Cr or Fe (CrPt₃, FePt, FePt₃ and Fe₃Pt) lay about as far below."], "structure": {"cell": {"a": 5.327}, "sites": [["Co", "4a", 0, 0, 0], ["Rh", "4b", 0.5, 0.5, 0.5], ["P", "4c", 0.25, 0.25, 0.25]], "relaxed_in": "r²SCAN", "before_relaxation": {"source": "a calculated one from the Alexandria database", "space_group": "F-43m", "cell": {"a": 5.375}, "sites": [["Co", "4a", 0, 0, 0], ["Rh", "4b", 0.5, 0.5, 0.5], ["P", "4c", 0.25, 0.25, 0.25]]}}, "values": {"formation_energy_eV_per_atom": -0.596, "energy_above_hull_meV_per_atom": 54, "cohesive_energy_eV_per_atom": 5.11, "band_gap_eV": 0.0, "states_at_fermi_level_per_eV_per_atom": 0.39, "unenhanced_sommerfeld_coefficient_mJ_per_K2_per_mol_of_atoms": 0.92, "density_g_per_cm3": 8.47, "volume_Å3_per_atom": 12.6, "magnetic_order": "none", "dimensions_of_bonding": 3, "is_polar": false, "nearest_neighbours_Å": {"Co–P": 2.31, "Rh–P": 2.31}, "neighbours": {"Co": "4 P at 2.31 Å and 6 Rh at 2.66 Å [CoP₄ tetrahedron]", "Rh": "4 P at 2.31 Å and 6 Co at 2.66 Å [RhP₄ tetrahedron]", "P": "4 Rh at 2.31 Å and 4 Co at 2.31 Å [PRh₄Co₄ cube]"}, "shortest_distances_of_other_pairs_Å": {"Co–Co": 3.77, "Rh–Rh": 3.77}, "lowest_mixture_of_other_formulas": [{"formula": "Co2P", "space_group": "Fm-3m", "share_of_atoms": 0.5, "formation_energy_eV_per_atom": -0.455, "structure_is_by_analogy": true}, {"formula": "Rh2P", "space_group": "Fm-3m", "share_of_atoms": 0.5, "formation_energy_eV_per_atom": -0.844, "structure_is_from": "the Materials Project"}], "energy_above_that_mixture_meV_per_atom": 54}, "notes_on_the_results": {"notes": ["Through its 4 P, Co shares edges with 6 Rh, and corners with 12 Co (Co–P–Co 109°) and 4 Rh. Through its 4 P, Rh shares edges with 6 Co, and corners with 4 Co and 12 Rh (Rh–P–Rh 109°).", "The formation energy is relative to ferromagnetic fcc Co (lower in r²SCAN than its usual form), fcc Rh and black P (measured enthalpies usually start from red P or else from white P, which lies higher).", "Another structure of this formula, one built by analogy with a form of NiRhP, in space group P4/nmm, lies 6 meV per atom below the crystal. That structure has a formation energy of −0.602 eV per atom and 11.8 Å³ per atom, and is listed with 6 atoms in its primitive cell. On its own mesh of k-points, that structure's gap is zero in r²SCAN (a full calculation may find another magnetic order, and a gap that differs by about 1 eV).", "The Co₂P in the mixture lies 50 meV per atom below a measured form, which is in space group Pnma (COD 9009202).", "No lower state came from starting with parallel or opposed spins. The first, coarse run had moments, which died in the relaxation."]}, "run_times": {"relaxation_and_ground_state": ["The learned potential PET-OMat, first guess at the structure, which DFT may not use (3 atoms): 10 s on 4 vCPUs (Intel Xeon).", "r²SCAN single point, 7 runs: from 6 s (3 atoms, 1,024 k-points, spin-polarised, light settings) to 29 s (6 atoms, 512 k-points, spin-polarised, light settings) on 4 vCPUs (Intel Xeon), summing to 87 s.", "r²SCAN relaxation, 3 runs (3 atoms, 4 steps): from 10 s (1,024 k-points, spin-polarised) to 21 s (18×18×18 k-mesh) on 4 vCPUs (Intel Xeon), summing to 43 s.", "r²SCAN single point with band energies (3 atoms, 11×11×11 k-mesh, bands at 177 k-points): 13 s on 4 vCPUs (Intel Xeon).", "Together these used 10 vCPU-minutes."]}}